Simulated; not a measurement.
{"property": "binding energies and charge levels of a defect pair", "host": "SiGe, ordered as zinc blende (the real alloy is random)", "formula": "SiGe", "space_group": "F-43m", "defect": "Ga on a site of Si next to an interstitial F", "symbol": "Ga_Si–F_i", "method": "The defects' values and the gaps are calculated by DFT, and not measured. The main ones are the hybrid HSE06's, with r²SCAN's beside them where those were obtained. The program is the DFT code, a plane-wave PAW code, at 420 eV, with one mean-value k-point in each supercell. In every functional the cell is held at r²SCAN's lattice, and the host's sites and the distances between them are r²SCAN's. At each charge r²SCAN relaxed many starts in the small cell (sites, bonds made or broken, spins and random moves), and the best of those in the main cell. HSE06 then relaxed the best few at the charges that might be stable, with further starts where a carrier might settle on one atom. In the main cell the lowest states' energies add r²SCAN's change from that k-point to a 2×2×2 mesh. Charged cells have Kumagai and Oba's correction (Phys. Rev. B 89, 195205), by our own code, with the static permittivity. Band edges are the perfect crystal's in the same functional, a hybrid's from a coarse mesh plus r²SCAN's change to a fine one, and they aren't shifted to the measured gap. As a check of the size, r²SCAN's lowest structures were relaxed again in the large cell. There is no spin–orbit coupling, dispersion term or vibrational energy. Each run's spin is collinear and fixed. Open shells with no net spin were tried only on dangling bonds in a covalent crystal, or where some moments had turned over by themselves. Holes on separate anions were mostly tried only with parallel spins, so their net spin is undecided.", "known_error": "Against 60 measured levels of pairs, most of them in Si and none a deep one in an oxide, this method's HSE06 missed by 0.09 eV on average and by at most 0.42, so close levels or spins may be in the wrong order, and 14 of the 60 came out metastable or at or beyond a band's edge. Against 18 measured binding energies HSE06 missed by 0.21 eV on average and by at most 0.74, nearly always binding too strongly. Other functionals' values weren't checked against measurements. Levels in wide-gap oxides and nitrides are probably less sure, since they move with the share of exact exchange. The large cell moved about 95% of r²SCAN's levels and bindings by 0.09 eV or less, though it tends to move a layered host's further. Searching 61 defects again, with three times the random moves, found a lower state in HSE06 for 5 of them, by 0.2 to 0.5 eV, and at 7 of 183 stable charges.", "definitions": "The two parts are nearest neighbours of their kinds of site, and an interstitial lies beside its partner or on an atom beside it. A binding energy is the separate parts' energy less the pair's, so it's positive where they attract. At a fixed charge the parts share it in the cheapest way that their counted states allow, which may leave a hole (h⁺) or an electron (e⁻) to the crystal. At a given Fermi level each has its own stable charge, and electrons come and go at that level. A neutral defect is the lowest of its neutral state and its charged ones with their carriers given to the crystal, at the band's edge or self-trapped. Each charge has the lowest sites, shape and spin that were found for it, so a level may join states on unlike sites. Levels are thermodynamic. Stable charges, structures and unlabelled values are HSE06's. A level at or just beyond an edge is of a localised state, and may lie inside the real gap, above all where HSE06's is too narrow. Another functional's values are for the same charges, from its own valence band, and may lie outside its own gap. They're left out where no such state was obtained in it, or its lowest isn't counted. A state isn't counted if a carrier has over 30% of its weight spread on the far half of the atoms, so shallow, hydrogen-like levels are missing, and such a donor or acceptor shows as charged across the gap. Nor is one in which the host breaks down at an extreme charge, by joining its anions with more holes than the parts bring or by further atoms leaving their sites, though most that have a milder charge's shape do count, as do most pairs with v_O at +2. Such states weren't searched in full. A state's energy is its cell's less the perfect cell's, with its electrons exchanged at the valence band's top and no reservoir for its atoms. Its nearest atoms are in Å from its middle. An atom's moment is the spin in its share of the cell, which can be a neighbour's dangling bond's. A small v is a vacancy.", "notes_with_values_in_HSE06_unless_they_name_another_method": ["Some of these results are doubtful; see the notes after them."], "band_gap_eV": {"HSE06": 1.1, "r2SCAN": 0.77}, "binding_energies": {"at_fixed_charge": [{"reaction": "Ga_Si(-1) + F_i(+1) → Ga_Si–F_i(0)", "binding_eV": {"HSE06": 0.43, "r2SCAN": 0.43, "r2SCAN_in_the_large_cell": 0.42}}, {"reaction": "Ga_Si(-1) + F_i(-1) → Ga_Si–F_i(-2)", "binding_eV": {"HSE06": -0.36, "r2SCAN": -0.34, "r2SCAN_in_the_large_cell": -0.34}}], "by_fermi_level_in_HSE06": [{"fermi_level": "the valence band's top", "reaction": "Ga_Si(-1) + F_i(+1) → Ga_Si–F_i(0)", "binding_eV": {"HSE06": 0.43}}, {"fermi_level": "mid-gap", "reaction": "Ga_Si(-1) + F_i(-1) → Ga_Si–F_i(0) + 2 e⁻", "binding_eV": {"HSE06": 0.08}}, {"fermi_level": "the conduction band's bottom", "reaction": "Ga_Si(-1) + F_i(-1) → Ga_Si–F_i(-2)", "binding_eV": {"HSE06": -0.36}}], "between_neutral_defects_in_HSE06": {"binding_eV": {"HSE06": 1.17}, "with_their_carriers_in_the_crystal": ["Ga_Si(-1)", "F_i(-1)"]}}, "stable_charges_in_HSE06": [0, -2], "charge_transition_levels": [{"transition": "(0/-2)", "above_valence_band_eV": {"HSE06": 0.76, "r2SCAN": 0.52, "r2SCAN_in_the_large_cell": 0.53}, "below_conduction_band_in_HSE06_eV": 0.33}], "levels_of_metastable_charges_between": [{"transition": "(-1/-2)", "above_valence_band_eV": {"HSE06": 0.27}, "below_conduction_band_in_HSE06_eV": 0.82}], "parts_alone": {"Ga_Si": {"stable_charges_in_HSE06": [-1], "charge_transition_levels": []}, "F_i": {"stable_charges_in_HSE06": [1, -1], "charge_transition_levels": [{"transition": "(+1/-1)", "above_valence_band_eV": {"HSE06": 0.37, "r2SCAN": 0.14, "r2SCAN_in_the_large_cell": 0.15}, "below_conduction_band_in_HSE06_eV": 0.72}], "levels_of_metastable_charges_between": [{"transition": "(+1/0)", "above_valence_band_eV": {"HSE06": 0.83}, "below_conduction_band_in_HSE06_eV": 0.26}]}}, "states": [{"method": "HSE06, with r²SCAN's change to the finer mesh in its energy", "charge": 0, "stable_for_fermi_levels_eV": [0.0, 0.76], "net_spin_μB": 0, "structure": "One Ga lies 0.63 Å from a 4-fold site of Si, with 1 F at 1.93 Å and 3 Ge at 2.39 to 2.40 Å. One F lies between the sites, with 1 Ge at 1.84 Å and 1 Ga at 1.93 Å. Those two atoms are 1.93 Å apart.", "energy_eV": {"HSE06": -3954.247}, "of_which_Kumagai_Oba_correction_eV": 0, "nearest_atoms": ["Ga -0.35 0.61 -0.66", "F 0.35 -0.61 0.66", "Ge 1.74 -1.51 1.46", "Ge 1.46 1.71 -1.75", "Ge -1.49 -1.15 -1.81", "Ge -1.50 1.77 1.09", "Si 0.04 -2.69 2.64", "Si 2.87 0.27 2.56", "Si 2.86 -2.60 -0.32"]}, {"method": "HSE06, with r²SCAN's change to the finer mesh in its energy", "charge": -1, "stable_for_fermi_levels_eV": null, "net_spin_μB": 1, "structure": "One F lies between the sites, with 1 Si at 1.76 Å. One Ga lies on a 4-fold site of Si, with 4 Ge at 2.44 to 2.52 Å and 1 F at 2.53 Å. Those two atoms are 2.53 Å apart. Its largest moments, in μB, are 0.11 on Ge.", "energy_eV": {"HSE06": -3952.993}, "of_which_Kumagai_Oba_correction_eV": 0.08}, {"method": "HSE06, with r²SCAN's change to the finer mesh in its energy", "charge": -2, "stable_for_fermi_levels_eV": [0.76, 1.1], "net_spin_μB": 0, "structure": "One F lies between the sites, with 1 Si at 1.80 Å. One Ga lies on a 4-fold site of Si, with 4 Ge at 2.42 to 2.44 Å and 1 F at 2.60 Å. Those two atoms are 2.60 Å apart.", "energy_eV": {"HSE06": -3952.719}, "of_which_Kumagai_Oba_correction_eV": 0.307, "nearest_atoms": ["F 0.80 0.65 0.80", "Ga -0.80 -0.65 -0.80", "Si 1.81 -0.43 1.81", "Ge -2.21 -2.02 -2.21", "Ge 0.60 -2.10 0.60", "Ge -2.17 0.78 0.63", "Ge 0.63 0.78 -2.17", "Si 2.03 2.17 -0.80", "Si -0.80 2.17 2.03", "Ge 3.48 0.80 0.58", "Ge 0.58 0.80 3.48", "Ge 0.61 3.54 0.61"], "next_state_found": {"method": "HSE06", "higher_by_eV": {"HSE06": 0.52}, "net_spin_μB": 0, "structure": "One Ga lies on a 4-fold site of Si, with 4 Ge at 2.42 to 2.43 Å and 1 F at 2.86 Å. One F lies between the sites, with 4 Ge at 2.33 to 2.47 Å, 5 Si at 2.72 to 2.79 Å and 1 Ga at 2.86 Å. Those two atoms are 2.86 Å apart."}}], "search": {"charges_tried": [-4, -3, -2, -1, 0, 1, 2], "r2SCAN_relaxations_in_the_small_cell": 381, "r2SCAN_relaxations_in_the_main_cell": 16, "HSE06_relaxations": 6}, "host_crystal": {"lattice": "relaxed in r²SCAN", "primitive_cell_Å": ["2.7725 -2.7725 0.0000", "-2.7725 0.0000 -2.7724", "2.7725 2.7725 0.0000"], "atoms_Å": ["Ge 2.7725 2.7725 0.0000", "Si 1.3863 -1.3863 -1.3862"], "static_permittivity_in_r2SCAN_xx_yy_zz": [13.0, 13.0, 13.0], "supercells": {"small": {"atoms": 64, "nearest_image_Å": 11.1}, "main": {"atoms": 216, "nearest_image_Å": 16.6, "matrix": [[3, 6, 3], [3, 0, 3], [3, 0, -3]], "k_point": [0.23, -0.23, -0.25]}, "large": {"atoms": 512, "nearest_image_Å": 22.2}}}, "notes_on_the_results": {"notes_with_values_in_HSE06_unless_they_name_another_method": ["Ga_Si–F_i(0) is metastable: in r²SCAN the same atoms are 0.40 eV lower as another defect, which isn't counted and wasn't itself searched. There: One F lies between the sites, with 1 Si at 1.65 Å and 1 Ga at 2.00 Å. One Ga lies 0.71 Å from a 4-fold site of Ge, with 1 F at 2.00 Å, 2 Si at 2.34 to 2.35 Å and 1 Ge at 2.38 Å. One Ge lies on a 4-fold site of Si, with 1 Ga at 2.38 Å and 3 Ge at 2.42 to 2.44 Å.", "In r²SCAN, at some Fermi levels, the atoms of Ga_Si–F_i are lower as another defect of charge 0, which isn't counted. There: One F lies between the sites, with 1 Si at 1.65 Å and 1 Ga at 2.00 Å. One Ga lies 0.71 Å from a 4-fold site of Ge, with 1 F at 2.00 Å, 2 Si at 2.34 to 2.35 Å and 1 Ge at 2.38 Å. One Ge lies on a 4-fold site of Si, with 1 Ga at 2.38 Å and 3 Ge at 2.42 to 2.44 Å.", "F_i(+1) is metastable: in r²SCAN the same atoms are 0.20 eV lower as another defect, which isn't counted and wasn't itself searched. There: One Si lies 0.56 Å from a 4-fold site of Ge, with 1 F at 1.76 Å, 2 Si at 2.33 Å and 1 Ge at 2.37 Å. One F lies between the sites, with 2 Si at 1.75 to 1.76 Å. One Ge lies on a 4-fold site of Si, with 1 Si at 2.37 Å and 3 Ge at 2.43 to 2.45 Å.", "In r²SCAN, at some Fermi levels, the atoms of F_i are lower as another defect of charge +1, which isn't counted. There: One Si lies 0.56 Å from a 4-fold site of Ge, with 1 F at 1.76 Å, 2 Si at 2.33 Å and 1 Ge at 2.37 Å. One F lies between the sites, with 2 Si at 1.75 to 1.76 Å. One Ge lies on a 4-fold site of Si, with 1 Si at 2.37 Å and 3 Ge at 2.43 to 2.45 Å."]}, "run_times": ["search of many r²SCAN relaxations, four at a time, in the small cell, 11 runs (64 to 65 atoms): 450 to 1,799 s each on 16 vCPUs (AMD EPYC).", "r²SCAN relaxation, in the main cell, 17 runs: 5 to 14 s each on one H100.", "HSE06 band edges, in the primitive cell (2 atoms): 12 s on 32 vCPUs (AMD EPYC).", "r²SCAN band edges, in the primitive cell, 2 runs (2 atoms): 7 to 19 s each on 32 vCPUs (AMD EPYC).", "HSE06 relaxation, in the main cell, 7 runs: 10 to 27 s each on one H100.", "r²SCAN single point, in the main cell on 2×2×2 k-points, 11 runs: 7 to 14 s each on one H100.", "r²SCAN single point, in the main cell, 5 runs: 4 to 6 s each on one H100.", "r²SCAN relaxation, in the large cell, 3 runs: 13 to 18 s each on one H100."]}